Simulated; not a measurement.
{"formula": "Li4CuPu3S8", "space_group": "R-3m", "property": "magnetic ground state among collinear orders", "method": {"name": "r²SCAN", "program": "dft", "known_error": "On compounds of Ce, Yb and the actinides in our tests, it told rightly whether a magnet has a net moment or is an antiferromagnet in 29 of 41, and gave moments to 30 of 43 that have no magnetic order."}, "notes": ["The moments are spins alone, and a site's is that within a sphere whose radius is about 0.4 of its atom's shortest bond.", "A label such as S1 counts that element's sites, in the structure's order.", "The values with spin–orbit coupling rest on a further run, with no atom moved and the spins started along c. All the others leave it out. A small change in an actinide's spin doesn't show that the coupling matters little.", "The polarisation is averaged over about 0.1 eV.", "A partly filled 5f shell has several states in r²SCAN, and a calculation can end in one that is up to 0.1 eV per atom above the lowest, with another gap and another ranking of the magnetic orders.", "The moments on plutonium are the spins alone, without the orbital moment, which opposes the spin and is usually as large or larger. The real moments on plutonium, and their order, may be quite different, or they may vanish. With five 5f electrons plutonium's real moment is about 1 μB at most, and with six it is zero, so a larger spin here doesn't mean a larger real moment.", "The fillings of the 5f orbitals in these states weren't compared, so some of the difference between them may not be a coupling of the spins.", "r²SCAN can give a metal moments that are too large, or that the real one lacks, and can choose the wrong order."], "caution": "Some of these results are doubtful; see the notes after them.", "structure": {"cell": {"a": 7.742, "c": 18.348}, "sites": [["Li", "3a", 0, 0, 0], ["Li", "9e", 0.5, 0, 0], ["Cu", "3b", 0, 0, 0.5], ["Pu", "9d", 0.5, 0, 0.5], ["S", "6c", 0, 0, 0.2536], ["S", "18h", 0.162, 0.838, 0.5811]], "relaxed_in": "r²SCAN", "starting_structure": "a calculated one from the Alexandria database"}, "values": {"magnetic_order": "ferromagnetic", "kind_of_order_is_decided_in_this_method": true, "net_moment_μB_per_formula_unit": 13.0, "magnetisation_T": 0.48, "site_moments_μB": {"Cu": -0.24, "Pu": 4.35, "S1": -0.08, "S2": -0.1}, "spin_polarisation_at_fermi_level_percent": 100, "whole_band_gap_of_the_insulating_spin_eV": 2.0, "with_spin_orbit": {"sizes_of_spin_moments_μB": {"Cu": 0.21, "Pu": 4.14}, "net_spin_moment_μB_per_formula_unit": 12.53}, "without_it_on_the_same_k_points": {"sizes_of_spin_moments_μB": {"Cu": 0.24, "Pu": 4.34}, "net_spin_moment_μB_per_formula_unit": 13.0}, "list_of_orders": [{"order": "parallel spins", "energy_meV_per_magnetic_atom": 0}, {"order": "spins opposed in none of the Pu–Pu pairs at 3.87 Å and all at 6.51 Å", "energy_meV_per_magnetic_atom": 6.4}, {"order": "spins opposed in 1/3 of the Pu–Pu pairs at 3.87 Å and 1/6 at 6.51 Å", "energy_meV_per_magnetic_atom": 36}, {"order": "spins opposed in 1/3 of the Pu–Pu pairs at 3.87 Å and 1/3 at 6.51 Å", "energy_meV_per_magnetic_atom": 37}]}, "ground_state": {"method": "r²SCAN", "program": "dft", "energy_above_hull_meV_per_atom": 60}, "notes_on_the_results": {"notes": ["By their coarse meshes of k-points, the list's energies can be several meV off.", "This is the lowest state found from eight collinear starts. The list's distances and energies, per Pu, are from rougher runs with fewer k-points, on the structure relaxed from parallel spins. With the two compared states relaxed and with the full k-points, the best other state lies 23 meV per Pu higher. The list leaves out further states, from +24 up.", "It is a half-metal, with its gap in the minority spin. r²SCAN puts the filled 5f levels of plutonium too high and the empty ones too low, which can close a gap, and then makes its magnetic order and spin polarisation unreliable.", "Spin–orbit coupling takes the ground state's density of states at the Fermi level from 0.60 to 0.82 per eV per atom. So large a change may come from a sharp peak, and is then unreliable."]}}